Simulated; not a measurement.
{"formula": "Ta3Nb4Mn", "space_group": "P4/mmm", "property": "altermagnetism and spin splitting", "method": {"name": "r²SCAN", "program": "dft", "known_error": "Its classing of a given order agreed with a second analysis for all 137 antiferromagnets in our tests, so it is as sure as the calculated order and structure."}, "notes": ["The values leave out spin–orbit coupling.", "The remaining notes are on the crystal's structure and ground state.", "r²SCAN can give a metal moments that are too large, or that the real one lacks, and can choose the wrong order."], "caution": "The crystal's structure or ground state is in some doubt; see the notes after the results.", "values": {"is_altermagnet": false, "largest_spin_moment_within_a_sphere_μB": 2.84}, "structure": {"cell": {"a": 3.273, "c": 13.019}, "sites": [["Ta", "1a", 0, 0, 0], ["Ta", "2g", 0, 0, 0.2559], ["Nb", "2h", 0.5, 0.5, 0.1294], ["Nb", "2h", 0.5, 0.5, 0.3832], ["Mn", "1b", 0, 0, 0.5]], "relaxed_in": "r²SCAN", "starting_structure": "a calculated one from the Alexandria database"}, "ground_state": {"method": "r²SCAN", "program": "dft", "energy_above_hull_meV_per_atom": 69, "magnetic_order": "antiferromagnetic", "kind_of_order_is_decided_in_this_method": false}, "notes_on_the_results": {"notes": ["In the calculated order, spins are parallel out to 11.80 Å, and opposed in half of the Mn–Mn pairs at 13.02 Å and in none at 13.09 Å. The real crystal's pattern can be another.", "It isn't an altermagnet, since a translation takes one spin's atoms to the other's, which makes the two spins' bands the same at every k-point. None of the orders that were searched is one.", "The remaining notes are on the crystal's structure and ground state.", "The magnetic order is undecided, since the lowest states are too close to rank with confidence."]}}